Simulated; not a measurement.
{"formula": "NbPd6Sb", "space_group": "P4/mmm", "property": "optical response and colour of a metal", "method": {"name": "r²SCAN", "program": "dft", "known_error": "In our tests on 21 metals, its reflectance near 633 nm missed the measured one by 4 percentage points in the median, but by 19 to 28 in copper, TiN and AuAl₂, and in an earlier test by 38 in VN."}, "notes": ["The spectrum is that of independent particles, without local fields or spin–orbit coupling. The free electrons' damping isn't calculated, but taken as 0.1 eV. The transitions between bands are smeared by 0.1 eV, and their lifetimes, which would smooth peaks and dips, are left out.", "A reflectance is a flat surface's at normal incidence, and the colour is that of its mirror reflection in daylight. They and ε are means over polarisations. The film is free-standing and has that mean ε, and the sunlight is AM1.5G. The sphere is far smaller than the wavelength, and a value for a range is a mean over photon energy. The dip is the lowest clear local minimum from 390 to 750 nm, and its place is only rough.", "The lowest plasmon is taken as the first energy at which ε₁ rises through zero with an ε₂ under 2, or under 5 if that zero is sharp."], "structure": {"cell": {"a": 3.97, "c": 8.034}, "sites": [["Nb", "1a", 0, 0, 0], ["Pd", "1c", 0.5, 0.5, 0], ["Pd", "1d", 0.5, 0.5, 0.5], ["Pd", "4i", 0, 0.5, 0.2362], ["Sb", "1b", 0, 0, 0.5]], "relaxed_in": "r²SCAN", "starting_structure": "a calculated one from the Alexandria database"}, "values": {"unscreened_plasma_energy_of_free_electrons_eV": 3.52, "least_unscreened_plasma_energy_over_polarisations_eV": 3.25, "polarisation_of_plasmon_and_onset": "across c", "lowest_plasmon_eV": null, "interband_onset_eV": null, "reflectance_percent": {"450 nm": 55, "550 nm": 60, "633 nm": 59, "650 nm": 59}, "permittivity_at_633_nm": {"ε1": 0.98, "ε2": 31}, "dip_in_reflectance": {"wavelength_nm": 440, "reflectance_percent": 55}, "interband_ε2": {"0.5 eV": 36, "0.75 eV": 43, "1 eV": 54, "1.25 eV": 46, "1.5 eV": 34, "2 eV": 30, "3 eV": 20, "5 eV": 7.3}, "colour_CIELAB": {"L*": 82, "a*": 0, "b*": 3, "C*": 3}, "sunlight_absorbed_by_an_opaque_piece_percent": 39, "daylight_through_a_10_nm_film_percent": 16, "width_of_hyperbolic_range_eV": 0.0, "absorption_of_a_small_sphere_in_water_um2_per_um3": {"400 to 700 nm": 11, "700 to 1350 nm": 3.6}, "mean_interband_ε2_from_800_to_2500_nm": 44}, "ground_state": {"method": "r²SCAN", "program": "dft", "energy_above_hull_meV_per_atom": 50, "magnetic_order": "none"}, "notes_on_the_results": {"notes": ["The free electrons' plasma energy is 3.52 eV (3.6 across c and 3.3 along c). The plasmon is given for light polarised across c, where the crystal conducts best. That polarisation's ε₁ first rises through zero at 0.49 eV, but with an ε₂ of 45 that is too damped to count as a plasmon. That polarisation has no plasmon up to 24 eV.", "Up to 8 eV, the mean ε₂ of the transitions between bands has a local peak of 55 at 1.0 eV. For light polarised across c, the ε₂ of the transitions between bands is already over 1 at 0.3 eV, the lowest energy that is looked at, so no onset is given.", "At 633 nm, by axis, ε is −1.1 + 35i across c and 5.2 + 23i along c. Depending on the polarisation, it reflects 63% across c and 53% along c, a contrast of 10 points.", "The absorption of a small sphere of it in water has no strong, clear peak between 0.5 and 5 eV, but rises to 73 μm² per μm³ by 5 eV. The sphere's plasmon needs ε₁ near −3.5 and a small ε₂.", "From 1.94 eV to 2.26 eV, ε₁ is negative for one polarisation and positive for another, and that is the widest of several such stretches. But to count as hyperbolic it has to be larger in size than ε₂ in both, and no such range is 0.05 eV wide. Within that stretch it comes nearest at 2.13 eV, where ε is −5.7 + 28i across c and 5.8 + 28i along c."]}, "run_times": {"this_property": ["r²SCAN single point with independent-particle optics (8 atoms, 486 k-points, 143 bands, k·p interpolation between the k-points): 96 s on 4 vCPUs (AMD EPYC)."]}}